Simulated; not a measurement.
{"formula": "CaAg2Ge", "space_group": "P4/nmm", "property": "Bader charges", "method": {"name": "r²SCAN, with Bader's analysis of the density", "program": "our DFT code", "known_error": "In our tests on over 100 crystals, our DFT code's and VASP's mean charges of an element differed by 0.01 e in the median, and by about 0.3 e at most, in perchlorates, where our DFT code's match a calculation with all the electrons."}, "notes": ["A Bader charge is not an oxidation state: in a salt it's usually smaller, and in an alloy it also counts how the atoms share the space.", "Our own script averages the atoms' charges, and gives any maximum of the density on a bond between two like atoms of a non-metal or metalloid to those atoms.", "Electrons between the atoms, as in an electride, count as an atom's unless the density has a maximum there."], "structure": {"origin_choice": 2, "cell": {"a": 5.755, "c": 5.466}, "sites": [["Ca", "2a", 0.75, 0.25, 0], ["Ag", "4e", 0, 0, 0.5], ["Ge", "2c", 0.25, 0.25, 0.1972]], "relaxed_in": "r²SCAN", "starting_structure": "a calculated one from the Alexandria database"}, "values": {"mean_charges_e": {"Ca": 1.43, "Ag": -0.26, "Ge": -0.91}, "mean_basin_volumes_Å3": {"Ca": 14.9, "Ag": 23.5, "Ge": 28.7}}, "ground_state": {"method": "r²SCAN", "program": "our DFT code", "energy_above_hull_meV_per_atom": 67, "magnetic_order": "none"}, "run_times": {"this_property": ["Our DFT code, r²SCAN single point with Bader charges (8 atoms, 490 k-points): 12 s on 4 vCPUs (AMD EPYC)."]}}